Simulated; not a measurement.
{"formula": "CoNpF6", "space_group": "R-3m", "property": "Mössbauer parameters", "of": {"nucleus": "237Np"}, "method": {"name": "r²SCAN", "program": "dft", "known_error": "In our tests its isomer shifts missed 6 measured ones by 6 mm/s on average, of a range of 92."}, "notes": ["The parameters are for atoms at rest. They are calculated with harder PAW data than usual. Velocities are for the γ ray of 59.54 keV. They are calculated without the U, on the structure and in the magnetic order that r²SCAN+U gave. The coupling is eQVzz, for the ground level's tabulated quadrupole moment Q of +3886 mb (Stone, IAEA, INDC(NDS)-0833, 2021).", "The isomer shift is against NpAl₂, from the density at the nucleus by a straight line that is fitted to the measured shifts of 6 sites. So few sites, of which only one is in a metal, make the known error itself unsure. The one of Np(VI) was missed by 16 mm/s when it was left out of the fit. We haven't compared this nucleus's calculated couplings with measured ones.", "Spin–orbit coupling is left out, which can move the gradients at and beside Np. In our tests it moved some heavy elements' by next to nothing, and Bi's in Bi₂Se₃ by over half.", "The gradients are those of the magnetic state, whose order, uneven filling of the orbitals or slight distortion can give a site a gradient or an asymmetry that the structure's symmetry forbids.", "The remaining notes are on the crystal's structure and ground state.", "The ground state's moments on neptunium are the spins alone, without the orbital moments that spin–orbit coupling brings. The real moments on neptunium, and their order, may be quite different, or they may vanish.", "In our tests on five chlorides and bromides, the gap in r²SCAN with a U was up to 1.5 eV too narrow. We have tested no fluoride, whose gap may be several eV too narrow.", "r²SCAN+U can choose the wrong magnetic order, or give one to a crystal that really has none."], "caution": "The crystal's structure or ground state is in some doubt; see the notes after the results.", "values": {"sites": {"Np": {"isomer_shift_mm_per_s": -4, "quadrupole_coupling_mm_per_s": null}}}, "structure": {"cell": {"a": 5.972, "c": 14.405}, "sites": [["Co", "3a", 0, 0, 0], ["Np", "3b", 0, 0, 0.5], ["F", "18h", 0.1617, 0.8383, 0.0797]], "relaxed_in": "r²SCAN+U (U = 2.3 eV on Co and 1 eV on Np)", "starting_structure": "a calculated one from the Alexandria database"}, "ground_state": {"method": "r²SCAN+U", "program": "dft", "energy_above_hull_meV_per_atom": 53, "magnetic_order": "ferromagnetic"}, "notes_on_the_results": {"notes": ["At Np the calculation gives a quadrupole coupling eQVzz of +1.78 mm/s, from Vzz = +0.91 along c and η = 0, with Vzz in 10²¹ V/m².", "No quadrupole coupling is given as a value, since the f shell may be partly filled, and this calculation can't be relied on for which of its orbitals are filled.", "No hyperfine field is given, since at Np it usually comes mostly from the 5f electrons' orbital moment, which needs spin–orbit coupling.", "The remaining notes are on the crystal's structure and ground state.", "The crystal's relaxation began in space group Fm-3m with 8 atoms in the primitive cell, and didn't keep that symmetry.", "The electrons with a U may settle in several states, and this is the lowest that a search found in this cell. An order of f orbitals can distort a crystal far more here than it really does."]}, "run_times": {"this_property": ["r²SCAN single point, 2 runs (8 atoms, spin-polarised): 11 s (4×4×4 k-mesh) and 31 s (7×7×7 k-mesh) on 4 vCPUs (Intel Xeon).", "r²SCAN single point with electric field gradients (8 atoms, 7×7×7 k-mesh, spin-polarised, 800 eV cutoff): 87 s on 4 vCPUs (Intel Xeon).", "Together these used 8.6 vCPU-minutes."]}}